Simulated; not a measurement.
{"formula": "Zr4NbPd3", "space_group": "P4/mmm", "property": "relaxed structure and formation energy", "method": {"name": "r²SCAN", "program": "dft", "known_error": "On alloys and other crystals with few anions or none in our tests, it missed measured formation enthalpies by 0.05 eV per atom and volumes by 1.5% on average. Its competing phases and elements may have used any of our builds. Put on one zero, their energies agreed within 0.13 meV per atom in nine of ten, but about one magnetic run in fifty ended in another state."}, "notes": ["A learned potential took the relaxation's first steps, and DFT finished it. No distortion of lower symmetry was looked for, except any that an order of spins or orbitals brings, so the crystal may be unstable against one.", "The hull is built from a list of measured and predicted phases of these elements, in the same method. Most of those were relaxed by a learned potential and then loosely by DFT, which in a few left the potential's cell as it was.", "In our tests the cohesive energies of 22 transition metals missed by 0.4 eV per atom on average, and a compound carries its elements' errors in proportion.", "The states at the Fermi level are averaged over about 0.1 eV.", "A label such as Zr1 counts that element's sites, in the structure's order.", "The formation energy is relative to ω-Zr (lower in r²SCAN than its usual form), bcc Nb and fcc Pd (ferromagnetic in r²SCAN, unlike the real metal; the moments lower that metal by about 10 meV per Pd atom).", "Our list of phases has no other structure of this formula, so none was compared."], "caution": "Some of these results are doubtful; see the notes after them.", "values": {"formation_energy_eV_per_atom": -0.435, "energy_above_hull_meV_per_atom": 91, "cohesive_energy_eV_per_atom": 5.62, "band_gap_eV": 0.0, "states_at_fermi_level_per_eV_per_atom": 0.92, "unenhanced_sommerfeld_coefficient_mJ_per_K2_per_mol_of_atoms": 2.18, "density_g_per_cm3": 8.51, "volume_Å3_per_atom": 18.95, "magnetic_order": "antiferromagnetic", "kind_of_order_is_decided_in_this_method": true, "net_moment_μB_per_formula_unit": 0.0, "dimensions_of_bonding": 3, "is_polar": false, "nearest_neighbours_Å": {"Zr–Pd": 2.87, "Zr–Nb": 2.94}, "neighbours": {"Zr1": "4 Nb at 2.94 Å, 4 Pd at 2.96 Å and 6 Zr (1 at 3.22, 1 at 3.31 and 4 at 3.44 Å)", "Zr2": "8 Pd (4 at 2.87 and 4 at 2.88 Å) and 6 Zr (1 at 3.07, 1 at 3.22 and 4 at 3.44 Å)", "Nb": "8 Zr at 2.94 Å, 2 Pd at 3.35 Å and 4 Nb at 3.44 Å", "Pd1": "8 Zr at 2.88 Å and 2 Pd at 3.06 Å", "Pd2": "8 Zr (4 at 2.87 and 4 at 2.96 Å), 1 Pd at 3.06 Å and 1 Nb at 3.35 Å"}, "lowest_mixture_of_other_formulas": [{"formula": "ZrPd", "space_group": "Cmcm", "share_of_atoms": 0.5, "formation_energy_eV_per_atom": -0.68, "structure_is_from": "the Materials Project"}, {"formula": "Zr2Nb2Pd", "space_group": "I4/mmm", "share_of_atoms": 0.312, "formation_energy_eV_per_atom": -0.303, "structure_is_by_analogy": true}, {"formula": "Zr2Pd", "space_group": "I4/mmm", "share_of_atoms": 0.188, "formation_energy_eV_per_atom": -0.49, "structure_is_from": "the Materials Project"}], "energy_above_that_mixture_meV_per_atom": 91}, "structure": {"cell": {"a": 3.439, "c": 12.82}, "sites": [["Zr", "2g", 0, 0, 0.1289], ["Zr", "2g", 0, 0, 0.3802], ["Nb", "1c", 0.5, 0.5, 0], ["Pd", "1d", 0.5, 0.5, 0.5], ["Pd", "2h", 0.5, 0.5, 0.2611]], "relaxed_in": "r²SCAN", "before_relaxation": {"source": "a calculated one from the Alexandria database", "space_group": "P4/mmm", "cell": {"a": 3.366, "c": 13.595}, "sites": [["Zr", "2g", 0, 0, 0.1263], ["Zr", "2g", 0, 0, 0.3781], ["Nb", "1c", 0.5, 0.5, 0], ["Pd", "1d", 0.5, 0.5, 0.5], ["Pd", "2h", 0.5, 0.5, 0.2529]]}}, "notes_on_the_results": {"notes": ["DFT often gives a metal weak moments that the real one lacks, so this one's may not be real."]}, "run_times": {"relaxation_and_ground_state": ["The learned potential PET-MAD, first guess at the structure, which DFT may not use (8 atoms): 13 s on 4 vCPUs (AMD EPYC).", "r²SCAN single point, 13 runs: from 7 s (8 atoms, 200 k-points, light settings) to 69 s (16 atoms, 100 k-points, spin-polarised, light settings) on 4 vCPUs (AMD EPYC), summing to 5.8 min.", "r²SCAN single point, 5 runs (16 atoms, spin-polarised): from 13 s to 54 s (both of those: 128 k-points, light settings) on 16 vCPUs (AMD EPYC), summing to 2.5 min.", "r²SCAN relaxation, 2 runs (spin-polarised): 18 s (8 atoms, 256 k-points, 8 steps) and 47 s (16 atoms, 128 k-points, 5 steps) on 16 vCPUs (AMD EPYC).", "r²SCAN single point with band energies (16 atoms, 288 k-points, bands at 151 k-points, spin-polarised): 44 s on 16 vCPUs (AMD EPYC).", "Together these used 93 vCPU-minutes."]}}